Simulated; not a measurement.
{"formula": "NaNd3GeS7", "space_group": "P6_3", "property": "surface energy and band edges", "of": {"face": "(0 0 0 1)", "terminations": ["Ge, with S at 0.74 Å beneath it as cut", "3 Nd, with 3 S at 0.13 Å beneath it as cut"]}, "method": {"name": "r²SCAN on a slab", "program": "our DFT code"}, "notes": ["The cut breaks 13.1 Nd–S (2.94 to 3.19 Å), 3.3 Na–S (2.75 Å) and 1.1 Ge–S (2.18 Å) bonds per nm², for the two new faces together.", "The slab's two sides differ, so its energy and stress are their means, and any pair of numbers is in the order of the terminations.", "The slab is bare and stoichiometric. A learned potential (PET-OMat) chose its cut.", "The remaining notes are on the crystal's structure and ground state.", "Nd is calculated as trivalent, with its 4f electrons held in the core, so their moment and levels are left out. Its PAW file is pslibrary's, regenerated with an added f projector that was set by agreement with VASP.", "The gap in r²SCAN is usually too narrow, but the 4f levels that are left out, above all Pr's and Tb's, can really lie inside a wide gap, and make the real one narrower still."], "caution": "Some of these results are doubtful; see the notes after them.", "structure": {"cell": {"a": 10.282, "c": 5.846}, "sites": [["Na", "2a", 0, 0, 0], ["Nd", "6c", 0.127, 0.3603, 0.2702], ["Ge", "2b", "1/3", "2/3", 0.8542], ["S", "2b", "1/3", "2/3", 0.4806], ["S", "6c", 0.0915, 0.2576, 0.7482], ["S", "6c", 0.1075, 0.5874, 0.0082]], "relaxed_in": "r²SCAN", "starting_structure": "a calculated one from the Materials Project", "slab": {"atoms": 72, "thickness_A": 17.5, "surface_cell": {"a": 10.28, "b": 10.28, "gamma": 120.0}}}, "values": {"mean_surface_energy_J_per_m2": null, "ionisation_energy_eV": null, "electron_affinity_eV": null}, "ground_state": {"method": "r²SCAN", "program": "our DFT code", "energy_above_hull_meV_per_atom": 3, "magnetic_order_without_4f_moments": "none"}, "notes_on_the_results": {"notes": ["As cut, the slab has an electric field inside, from a polar cut or from charge that passes between its sides, and it wasn't relaxed. Another termination of this face needn't have one. Such a field tilts a slab's levels, and makes its energy depend on its thickness. So its figures are unreliable, and none is given as a value."], "on_the_method": {"known_error": "None applies, since it gives no value."}}, "run_times": {"this_property": ["The learned potential PET-OMat, first guess at the structure, which DFT may not use (24 atoms): 9 s on 4 vCPUs (AMD EPYC).", "The learned potential PET-OMat, screening and relaxations of candidate slabs, 4 runs (at most 128 atoms): from 78 s (1 face) to 7.2 min (13 faces) on 16 vCPUs (AMD EPYC), summing to 13 min.", "Our DFT code, r²SCAN relaxation in a fixed cell, 10 runs (cell with vacuum): from 25 s (48 atoms, 4 k-points, 6 steps) to 99 s (72 atoms, 9 k-points, 8 steps) on 16 vCPUs (AMD EPYC), summing to 8.1 min.", "Our DFT code, r²SCAN single point, 23 runs: from 14 s (48 atoms, 6 k-points, cell with vacuum) to 13 min (120 atoms, 30 k-points, cell with vacuum) on 16 vCPUs (AMD EPYC), summing to 45 min.", "Our DFT code, r²SCAN single point, 7 runs: from 15 s (24 atoms, 20 k-points) to 42 s (48 atoms, 4 k-points, cell with vacuum) on 4 vCPUs (AMD EPYC), summing to 3.5 min.", "Our DFT code, r²SCAN single point with band energies, 5 runs (72 atoms, cell with vacuum): from 55 s (9 k-points, bands at 6 k-points) to 2.6 min (8 k-points, bands at 18 k-points) on 16 vCPUs (AMD EPYC), summing to 9.0 min.", "Our DFT code, r²SCAN single point with band energies, 2 runs (24 atoms, bands at 1 k-point): 15 s (16 k-points) and 25 s (36 k-points) on 4 vCPUs (AMD EPYC).", "Our DFT code, HSE06 single point with band energies (24 atoms, 36 k-points, bands at 3 k-points): 3.6 min on 32 vCPUs (AMD EPYC).", "Our DFT code, HSE06 single point, 5 runs (48 atoms, cell with vacuum): from 12 min (3 k-points) to 35 min (6 k-points) on 16 vCPUs (AMD EPYC), summing to 99 min.", "Together these used 49 vCPU-hours.", "These runs were for 8 cuts of its faces together."]}}